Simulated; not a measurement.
{"series": "A molecule breaks one of a surface atom's bonds (the etchant: HF; the proton's relay: none; the surface: β-Si₃N₄(0001) with 6.0 NH₂ and 6.0 NH per nm²; the site: 1; the atom's end groups at first: F; the reacting element: Ge; the kind of bond: one to the solid; the earlier steps' gas: HF)", "what_changes": "the number of earlier steps on that atom", "about": "These values are gathered from the members' own records, and the series may have further members that aren't given here. A pair of members is compared in the methods that have both. The methods disagree on it if two put it in opposite orders, each by more than any stated margin, and it's otherwise too close to tell if one is within that margin. Signs are counted likewise. A percentage is null where the mean size is within the margin. Agreement between methods doesn't show that they're right.", "quantities": [{"quantity": "the barrier from the lowest earlier minimum on the surface to the saddle, in eV", "methods_and_checks": ["Plane-wave PAW DFT on slabs in VASP 6.6.1, with no zero-point terms. A learned potential proposed the structures, r²SCAN+rVV10 converged them, and any other method is a single point on those. Where 17 saddles from the same search were set against experiments, mostly for small molecules on silicon and metals, r²SCAN+rVV10's energy from the gas was off by 0.38 eV on average (70% of their mean size), and too low in 16. Against seven measured activation energies of eliminations from silanes, halodisilanes and germanes in the gas, r²SCAN+rVV10 with zero-point terms was off by 0.18 eV on average (8%), and missed our mark on the changes between like reactions (0.28 eV off, or about 100% of their mean size). On those molecules ωB97M-V (7%) and CCSD(T) (5%) met our marks. The highest step of one atom's removal didn't predict the measured activation energies of eight whole etches of Si and SiO₂, and missed our mark. Three of those, all by halogens or their atoms, had a stage for which no path to a stable product was found, and the other five were off by 0.8 eV on average (about 80%). These checks, and any counts of repeated searches, are from calculations in our DFT code, another code. The quickest 26 of 28 steps that were searched afresh in both codes had the same sort of outcome, though in one a search found only a part of the path. Their r²SCAN+rVV10 barriers and other energies differed by a mean 0.018 eV (under 2%), and by at most 0.05 eV but for two reaction energies (0.13 and 0.28 eV), whose searches probably found different products. The other 2 weren't compared. RPBE has no dispersion term, so can put a state that dispersion binds, as it does a large adsorbed molecule, far too high. The methods' agreement is therefore also counted without it. A value “on a cluster” is a hybrid's on the slab, corrected to the named method on a cluster that is cut from it, and so isn't independent of that hybrid's."], "members": [{"member": "0, (*N)₂(*NH)GeF, bond to *NH (a back bond)", "note": "Its own record lists a doubt. The bond may stay as a dative one, so this is an addition across it.", "r²SCAN+rVV10": 0.98, "CCSD(T) on a cluster": 1.3, "HSE06-D3(BJ)": 1.13, "rev-vdW-DF2": 1.0, "RPBE": 1.33, "ωB97M-V on a cluster": 1.15}, {"member": "2, (*N)GeF₃, bond to *N (a back bond)", "note": "Its own record lists a doubt. It counts from a form of the surface 0.39 eV below the prepared one.", "r²SCAN+rVV10": 1.64, "HSE06-D3(BJ)": 1.73, "rev-vdW-DF2": 1.6, "RPBE": 1.47, "ωB97M-V on a cluster": 1.61}], "agreement": {"margin": 0.03, "all methods but CCSD(T) on a cluster and RPBE and ωB97M-V on a cluster": {"on_each_member's_sign": {"agree": 2, "disagree": 0}, "on_each_pair's_order": {"agree": 1, "disagree": 0}}, "all methods": {"on_each_member's_sign": {"agree": 2, "disagree": 0}, "on_each_pair's_order": {"agree": 1, "disagree": 0}}, "HSE06-D3(BJ) against r²SCAN+rVV10": {"on_each_member's_sign": {"agree": 2, "disagree": 0}, "on_each_pair's_order": {"agree": 1, "disagree": 0}, "mean_difference": 0.12, "mean_absolute_difference_as_percent_of_the_mean_size": 9.2, "mean_absolute_difference_in_changes_between_members_as_percent_of_their_mean_size": 9.1}, "rev-vdW-DF2 against r²SCAN+rVV10": {"on_each_member's_sign": {"agree": 2, "disagree": 0}, "on_each_pair's_order": {"agree": 1, "disagree": 0}, "mean_difference": -0.01, "mean_absolute_difference_as_percent_of_the_mean_size": 2.3, "mean_absolute_difference_in_changes_between_members_as_percent_of_their_mean_size": 9.1}, "RPBE against r²SCAN+rVV10": {"on_each_member's_sign": {"agree": 2, "disagree": 0}, "on_each_pair's_order": {"agree": 1, "disagree": 0}, "mean_difference": 0.09, "mean_absolute_difference_as_percent_of_the_mean_size": 19.8, "mean_absolute_difference_in_changes_between_members_as_percent_of_their_mean_size": 78.8}, "ωB97M-V on a cluster against r²SCAN+rVV10": {"on_each_member's_sign": {"agree": 2, "disagree": 0}, "on_each_pair's_order": {"agree": 1, "disagree": 0}, "mean_difference": 0.07, "mean_absolute_difference_as_percent_of_the_mean_size": 7.6, "mean_absolute_difference_in_changes_between_members_as_percent_of_their_mean_size": 30.3}}}, {"quantity": "the largest rise on the whole way from the reactants to the products, any desorption included, in eV", "methods_and_checks": ["Plane-wave PAW DFT on slabs in VASP 6.6.1, with no zero-point terms. A learned potential proposed the structures, r²SCAN+rVV10 converged them, and any other method is a single point on those. Where 17 saddles from the same search were set against experiments, mostly for small molecules on silicon and metals, r²SCAN+rVV10's energy from the gas was off by 0.38 eV on average (70% of their mean size), and too low in 16. Against seven measured activation energies of eliminations from silanes, halodisilanes and germanes in the gas, r²SCAN+rVV10 with zero-point terms was off by 0.18 eV on average (8%), and missed our mark on the changes between like reactions (0.28 eV off, or about 100% of their mean size). On those molecules ωB97M-V (7%) and CCSD(T) (5%) met our marks. The highest step of one atom's removal didn't predict the measured activation energies of eight whole etches of Si and SiO₂, and missed our mark. Three of those, all by halogens or their atoms, had a stage for which no path to a stable product was found, and the other five were off by 0.8 eV on average (about 80%). These checks, and any counts of repeated searches, are from calculations in our DFT code, another code. The quickest 26 of 28 steps that were searched afresh in both codes had the same sort of outcome, though in one a search found only a part of the path. Their r²SCAN+rVV10 barriers and other energies differed by a mean 0.018 eV (under 2%), and by at most 0.05 eV but for two reaction energies (0.13 and 0.28 eV), whose searches probably found different products. The other 2 weren't compared. RPBE has no dispersion term, so can put a state that dispersion binds, as it does a large adsorbed molecule, far too high. The methods' agreement is therefore also counted without it. A value “on a cluster” is a hybrid's on the slab, corrected to the named method on a cluster that is cut from it, and so isn't independent of that hybrid's."], "members": [{"member": "0, (*N)₂(*NH)GeF, bond to *NH (a back bond)", "note": "Its own record lists a doubt. The bond may stay as a dative one, so this is an addition across it.", "r²SCAN+rVV10": 0.98, "CCSD(T) on a cluster": 1.3, "HSE06-D3(BJ)": 1.13, "rev-vdW-DF2": 1.0, "RPBE": 1.33, "ωB97M-V on a cluster": 1.15}, {"member": "2, (*N)GeF₃, bond to *N (a back bond)", "note": "Its own record lists a doubt. It counts from a form of the surface 0.39 eV below the prepared one.", "r²SCAN+rVV10": 1.64, "HSE06-D3(BJ)": 1.73, "rev-vdW-DF2": 1.6, "RPBE": 1.47, "ωB97M-V on a cluster": 1.61}], "agreement": {"margin": 0.03, "all methods but CCSD(T) on a cluster and RPBE and ωB97M-V on a cluster": {"on_each_member's_sign": {"agree": 2, "disagree": 0}, "on_each_pair's_order": {"agree": 1, "disagree": 0}}, "all methods": {"on_each_member's_sign": {"agree": 2, "disagree": 0}, "on_each_pair's_order": {"agree": 1, "disagree": 0}}, "HSE06-D3(BJ) against r²SCAN+rVV10": {"on_each_member's_sign": {"agree": 2, "disagree": 0}, "on_each_pair's_order": {"agree": 1, "disagree": 0}, "mean_difference": 0.12, "mean_absolute_difference_as_percent_of_the_mean_size": 9.2, "mean_absolute_difference_in_changes_between_members_as_percent_of_their_mean_size": 9.1}, "rev-vdW-DF2 against r²SCAN+rVV10": {"on_each_member's_sign": {"agree": 2, "disagree": 0}, "on_each_pair's_order": {"agree": 1, "disagree": 0}, "mean_difference": -0.01, "mean_absolute_difference_as_percent_of_the_mean_size": 2.3, "mean_absolute_difference_in_changes_between_members_as_percent_of_their_mean_size": 9.1}, "RPBE against r²SCAN+rVV10": {"on_each_member's_sign": {"agree": 2, "disagree": 0}, "on_each_pair's_order": {"agree": 1, "disagree": 0}, "mean_difference": 0.09, "mean_absolute_difference_as_percent_of_the_mean_size": 19.8, "mean_absolute_difference_in_changes_between_members_as_percent_of_their_mean_size": 78.8}, "ωB97M-V on a cluster against r²SCAN+rVV10": {"on_each_member's_sign": {"agree": 2, "disagree": 0}, "on_each_pair's_order": {"agree": 1, "disagree": 0}, "mean_difference": 0.07, "mean_absolute_difference_as_percent_of_the_mean_size": 7.6, "mean_absolute_difference_in_changes_between_members_as_percent_of_their_mean_size": 30.3}}}, {"quantity": "the saddle's energy from the gas, in eV", "methods_and_checks": ["Plane-wave PAW DFT on slabs in VASP 6.6.1, with no zero-point terms. A learned potential proposed the structures, r²SCAN+rVV10 converged them, and any other method is a single point on those. Where 17 saddles from the same search were set against experiments, mostly for small molecules on silicon and metals, r²SCAN+rVV10's energy from the gas was off by 0.38 eV on average (70% of their mean size), and too low in 16. Against seven measured activation energies of eliminations from silanes, halodisilanes and germanes in the gas, r²SCAN+rVV10 with zero-point terms was off by 0.18 eV on average (8%), and missed our mark on the changes between like reactions (0.28 eV off, or about 100% of their mean size). On those molecules ωB97M-V (7%) and CCSD(T) (5%) met our marks. The highest step of one atom's removal didn't predict the measured activation energies of eight whole etches of Si and SiO₂, and missed our mark. Three of those, all by halogens or their atoms, had a stage for which no path to a stable product was found, and the other five were off by 0.8 eV on average (about 80%). These checks, and any counts of repeated searches, are from calculations in our DFT code, another code. The quickest 26 of 28 steps that were searched afresh in both codes had the same sort of outcome, though in one a search found only a part of the path. Their r²SCAN+rVV10 barriers and other energies differed by a mean 0.018 eV (under 2%), and by at most 0.05 eV but for two reaction energies (0.13 and 0.28 eV), whose searches probably found different products. The other 2 weren't compared. RPBE has no dispersion term, so can put a state that dispersion binds, as it does a large adsorbed molecule, far too high. The methods' agreement is therefore also counted without it. A value “on a cluster” is a hybrid's on the slab, corrected to the named method on a cluster that is cut from it, and so isn't independent of that hybrid's."], "members": [{"member": "0, (*N)₂(*NH)GeF, bond to *NH (a back bond)", "note": "Its own record lists a doubt. The bond may stay as a dative one, so this is an addition across it.", "r²SCAN+rVV10": 0.19, "CCSD(T) on a cluster": 0.59, "HSE06-D3(BJ)": 0.41, "rev-vdW-DF2": 0.28, "RPBE": 0.84, "ωB97M-V on a cluster": 0.43}, {"member": "2, (*N)GeF₃, bond to *N (a back bond)", "note": "Its own record lists a doubt. It counts from a form of the surface 0.39 eV below the prepared one.", "r²SCAN+rVV10": 0.89, "HSE06-D3(BJ)": 1.09, "rev-vdW-DF2": 0.93, "RPBE": 1.14, "ωB97M-V on a cluster": 1.03}], "agreement": {"margin": 0.03, "all methods but CCSD(T) on a cluster and RPBE and ωB97M-V on a cluster": {"on_each_member's_sign": {"agree": 2, "disagree": 0}, "on_each_pair's_order": {"agree": 1, "disagree": 0}}, "all methods": {"on_each_member's_sign": {"agree": 2, "disagree": 0}, "on_each_pair's_order": {"agree": 1, "disagree": 0}}, "HSE06-D3(BJ) against r²SCAN+rVV10": {"on_each_member's_sign": {"agree": 2, "disagree": 0}, "on_each_pair's_order": {"agree": 1, "disagree": 0}, "mean_difference": 0.21, "mean_absolute_difference_as_percent_of_the_mean_size": 38.9, "mean_absolute_difference_in_changes_between_members_as_percent_of_their_mean_size": 2.9}, "rev-vdW-DF2 against r²SCAN+rVV10": {"on_each_member's_sign": {"agree": 2, "disagree": 0}, "on_each_pair's_order": {"agree": 1, "disagree": 0}, "mean_difference": 0.065, "mean_absolute_difference_as_percent_of_the_mean_size": 12.0, "mean_absolute_difference_in_changes_between_members_as_percent_of_their_mean_size": 7.1}, "RPBE against r²SCAN+rVV10": {"on_each_member's_sign": {"agree": 2, "disagree": 0}, "on_each_pair's_order": {"agree": 1, "disagree": 0}, "mean_difference": 0.45, "mean_absolute_difference_as_percent_of_the_mean_size": 83.3, "mean_absolute_difference_in_changes_between_members_as_percent_of_their_mean_size": 57.1}, "ωB97M-V on a cluster against r²SCAN+rVV10": {"on_each_member's_sign": {"agree": 2, "disagree": 0}, "on_each_pair's_order": {"agree": 1, "disagree": 0}, "mean_difference": 0.19, "mean_absolute_difference_as_percent_of_the_mean_size": 35.2, "mean_absolute_difference_in_changes_between_members_as_percent_of_their_mean_size": 14.3}}}, {"quantity": "the adsorption energy, in eV", "methods_and_checks": ["Plane-wave PAW DFT on slabs in VASP 6.6.1, with no zero-point terms. A learned potential proposed the structures, r²SCAN+rVV10 converged them, and any other method is a single point on those. Where 17 saddles from the same search were set against experiments, mostly for small molecules on silicon and metals, r²SCAN+rVV10's energy from the gas was off by 0.38 eV on average (70% of their mean size), and too low in 16. Against seven measured activation energies of eliminations from silanes, halodisilanes and germanes in the gas, r²SCAN+rVV10 with zero-point terms was off by 0.18 eV on average (8%), and missed our mark on the changes between like reactions (0.28 eV off, or about 100% of their mean size). On those molecules ωB97M-V (7%) and CCSD(T) (5%) met our marks. The highest step of one atom's removal didn't predict the measured activation energies of eight whole etches of Si and SiO₂, and missed our mark. Three of those, all by halogens or their atoms, had a stage for which no path to a stable product was found, and the other five were off by 0.8 eV on average (about 80%). These checks, and any counts of repeated searches, are from calculations in our DFT code, another code. The quickest 26 of 28 steps that were searched afresh in both codes had the same sort of outcome, though in one a search found only a part of the path. Their r²SCAN+rVV10 barriers and other energies differed by a mean 0.018 eV (under 2%), and by at most 0.05 eV but for two reaction energies (0.13 and 0.28 eV), whose searches probably found different products. The other 2 weren't compared. RPBE has no dispersion term, so can put a state that dispersion binds, as it does a large adsorbed molecule, far too high. The methods' agreement is therefore also counted without it. A value “on a cluster” is a hybrid's on the slab, corrected to the named method on a cluster that is cut from it, and so isn't independent of that hybrid's."], "members": [{"member": "0, (*N)₂(*NH)GeF, bond to *NH (a back bond)", "note": "Its own record lists a doubt. The bond may stay as a dative one, so this is an addition across it.", "r²SCAN+rVV10": -0.78, "CCSD(T) on a cluster": -0.71, "HSE06-D3(BJ)": -0.71, "rev-vdW-DF2": -0.72, "RPBE": -0.49, "ωB97M-V on a cluster": -0.72}, {"member": "2, (*N)GeF₃, bond to *N (a back bond)", "note": "Its own record lists a doubt. It counts from a form of the surface 0.39 eV below the prepared one.", "r²SCAN+rVV10": -0.75, "HSE06-D3(BJ)": -0.64, "rev-vdW-DF2": -0.67, "RPBE": -0.33, "ωB97M-V on a cluster": -0.58}], "agreement": {"margin": 0.03, "all methods but CCSD(T) on a cluster and RPBE and ωB97M-V on a cluster": {"on_each_member's_sign": {"agree": 2, "disagree": 0}, "on_each_pair's_order": {"agree": 0, "disagree": 0, "too_close_to_tell": 1}}, "all methods": {"on_each_member's_sign": {"agree": 2, "disagree": 0}, "on_each_pair's_order": {"agree": 0, "disagree": 0, "too_close_to_tell": 1}}, "HSE06-D3(BJ) against r²SCAN+rVV10": {"on_each_member's_sign": {"agree": 2, "disagree": 0}, "on_each_pair's_order": {"agree": 0, "disagree": 0, "too_close_to_tell": 1}, "mean_difference": 0.09, "mean_absolute_difference_as_percent_of_the_mean_size": 11.8, "mean_absolute_difference_in_changes_between_members_as_percent_of_their_mean_size": 133.3}, "rev-vdW-DF2 against r²SCAN+rVV10": {"on_each_member's_sign": {"agree": 2, "disagree": 0}, "on_each_pair's_order": {"agree": 0, "disagree": 0, "too_close_to_tell": 1}, "mean_difference": 0.07, "mean_absolute_difference_as_percent_of_the_mean_size": 9.2, "mean_absolute_difference_in_changes_between_members_as_percent_of_their_mean_size": 66.7}, "RPBE against r²SCAN+rVV10": {"on_each_member's_sign": {"agree": 2, "disagree": 0}, "on_each_pair's_order": {"agree": 0, "disagree": 0, "too_close_to_tell": 1}, "mean_difference": 0.355, "mean_absolute_difference_as_percent_of_the_mean_size": 46.4, "mean_absolute_difference_in_changes_between_members_as_percent_of_their_mean_size": 433.3}, "ωB97M-V on a cluster against r²SCAN+rVV10": {"on_each_member's_sign": {"agree": 2, "disagree": 0}, "on_each_pair's_order": {"agree": 0, "disagree": 0, "too_close_to_tell": 1}, "mean_difference": 0.115, "mean_absolute_difference_as_percent_of_the_mean_size": 15.0, "mean_absolute_difference_in_changes_between_members_as_percent_of_their_mean_size": 366.7}}}, {"quantity": "the reaction energy, in eV", "methods_and_checks": ["Plane-wave PAW DFT on slabs in VASP 6.6.1, with no zero-point terms. A learned potential proposed the structures, r²SCAN+rVV10 converged them, and any other method is a single point on those. Where 17 saddles from the same search were set against experiments, mostly for small molecules on silicon and metals, r²SCAN+rVV10's energy from the gas was off by 0.38 eV on average (70% of their mean size), and too low in 16. Against seven measured activation energies of eliminations from silanes, halodisilanes and germanes in the gas, r²SCAN+rVV10 with zero-point terms was off by 0.18 eV on average (8%), and missed our mark on the changes between like reactions (0.28 eV off, or about 100% of their mean size). On those molecules ωB97M-V (7%) and CCSD(T) (5%) met our marks. The highest step of one atom's removal didn't predict the measured activation energies of eight whole etches of Si and SiO₂, and missed our mark. Three of those, all by halogens or their atoms, had a stage for which no path to a stable product was found, and the other five were off by 0.8 eV on average (about 80%). These checks, and any counts of repeated searches, are from calculations in our DFT code, another code. The quickest 26 of 28 steps that were searched afresh in both codes had the same sort of outcome, though in one a search found only a part of the path. Their r²SCAN+rVV10 barriers and other energies differed by a mean 0.018 eV (under 2%), and by at most 0.05 eV but for two reaction energies (0.13 and 0.28 eV), whose searches probably found different products. The other 2 weren't compared. RPBE has no dispersion term, so can put a state that dispersion binds, as it does a large adsorbed molecule, far too high. The methods' agreement is therefore also counted without it. A value “on a cluster” is a hybrid's on the slab, corrected to the named method on a cluster that is cut from it, and so isn't independent of that hybrid's."], "members": [{"member": "0, (*N)₂(*NH)GeF, bond to *NH (a back bond)", "note": "Its own record lists a doubt. The bond may stay as a dative one, so this is an addition across it.", "r²SCAN+rVV10": -0.23, "CCSD(T) on a cluster": 0.12, "HSE06-D3(BJ)": 0.01, "rev-vdW-DF2": -0.1, "RPBE": 0.45, "ωB97M-V on a cluster": -0.03}, {"member": "2, (*N)GeF₃, bond to *N (a back bond)", "note": "Its own record lists a doubt. It counts from a form of the surface 0.39 eV below the prepared one.", "r²SCAN+rVV10": 0.68, "HSE06-D3(BJ)": 0.63, "rev-vdW-DF2": 0.56, "RPBE": -0.29, "ωB97M-V on a cluster": 0.62}], "agreement": {"margin": 0.03, "all methods but CCSD(T) on a cluster and RPBE and ωB97M-V on a cluster": {"on_each_member's_sign": {"agree": 1, "disagree": 0, "too_close_to_tell": 1}, "on_each_pair's_order": {"agree": 1, "disagree": 0}}, "all methods": {"on_each_member's_sign": {"agree": 0, "disagree": 2}, "on_each_pair's_order": {"agree": 0, "disagree": 1}}, "HSE06-D3(BJ) against r²SCAN+rVV10": {"on_each_member's_sign": {"agree": 1, "disagree": 0, "too_close_to_tell": 1}, "on_each_pair's_order": {"agree": 1, "disagree": 0}, "mean_difference": 0.095, "mean_absolute_difference_as_percent_of_the_mean_size": 31.9, "mean_absolute_difference_in_changes_between_members_as_percent_of_their_mean_size": 31.9}, "rev-vdW-DF2 against r²SCAN+rVV10": {"on_each_member's_sign": {"agree": 2, "disagree": 0}, "on_each_pair's_order": {"agree": 1, "disagree": 0}, "mean_difference": 0.005, "mean_absolute_difference_as_percent_of_the_mean_size": 27.5, "mean_absolute_difference_in_changes_between_members_as_percent_of_their_mean_size": 27.5}, "RPBE against r²SCAN+rVV10": {"on_each_member's_sign": {"agree": 0, "disagree": 2}, "on_each_pair's_order": {"agree": 0, "disagree": 1}, "mean_difference": -0.145, "mean_absolute_difference_as_percent_of_the_mean_size": 181.3, "mean_absolute_difference_in_changes_between_members_as_percent_of_their_mean_size": 181.3}, "ωB97M-V on a cluster against r²SCAN+rVV10": {"on_each_member's_sign": {"agree": 1, "disagree": 0, "too_close_to_tell": 1}, "on_each_pair's_order": {"agree": 1, "disagree": 0}, "mean_difference": 0.07, "mean_absolute_difference_as_percent_of_the_mean_size": 28.6, "mean_absolute_difference_in_changes_between_members_as_percent_of_their_mean_size": 28.6}}}]}